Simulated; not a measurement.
{"formula": "C10H12N2O11S2U", "space_group": "P-1", "property": "spin–orbit splittings at the band edges", "method": {"name": "r²SCAN with spin–orbit coupling", "program": "dft", "known_error": "In our tests on 11 semiconductors with no atom heavier than tellurium, r²SCAN's split-off energies were typically 5% under the measured ones (in Carrier and Wei, arXiv:cond-mat/0403409), while its gaps are usually too narrow, and its spin splittings have had only one test against measurement (Sakano et al., arXiv:1205.3005)."}, "notes": ["The bands, and so the gap, were made self-consistent with spin–orbit coupling, with no atom moved.", "The crystal has an inversion, which with time reversal keeps every level twofold, so no band's spins are split.", "Coordinates of k are in the reciprocal axes of the conventional cell.", "The remaining notes are on the crystal's structure and ground state.", "The gap in r²SCAN+rVV10 is typically 20 to 30% too narrow, by our tests.", "With spin–orbit coupling a gap in r²SCAN+rVV10 is usually too narrow, so it needn't be nearer the real one than the gap without."], "caution": "The crystal's structure or ground state is in some doubt; see the notes after the results.", "structure": {"cell": {"a": 6.93, "b": 7.541, "c": 15.882, "alpha": 78.73, "beta": 80.27, "gamma": 80.47}, "sites": [["N", "2i", 0.0329, 0.2194, 0.4827], ["N", "2i", 0.2155, 0.5615, 0.1058], ["H", "2i", 0.0071, 0.1292, 0.3011], ["H", "2i", 0.049, 0.5385, 0.8813], ["H", "2i", 0.0694, 0.1762, 0.4206], ["H", "2i", 0.1518, 0.4725, 0.7305], ["H", "2i", 0.2321, 0.1462, 0.2991], ["H", "2i", 0.248, 0.2344, 0.6529], ["H", "2i", 0.2489, 0.5333, 0.0441], ["H", "2i", 0.2605, 0.7117, 0.5353], ["H", "2i", 0.3234, 0.1521, 0.5037], ["H", "2i", 0.3607, 0.617, 0.3888], ["H", "2i", 0.3988, 0.7452, 0.2432], ["H", "2i", 0.4785, 0.6658, 0.0948], ["U", "2i", 0.3293, 0.8863, 0.8646], ["C", "2i", 0.0115, 0.439, 0.7664], ["C", "2i", 0.0421, 0.5215, 0.1511], ["C", "2i", 0.0635, 0.6853, 0.3566], ["C", "2i", 0.117, 0.6412, 0.2686], ["C", "2i", 0.1322, 0.2528, 0.6128], ["C", "2i", 0.1563, 0.719, 0.4905], ["C", "2i", 0.1765, 0.2046, 0.5316], ["C", "2i", 0.209, 0.6699, 0.4099], ["C", "2i", 0.2961, 0.6808, 0.2192], ["C", "2i", 0.3425, 0.6398, 0.1368], ["O", "2i", 0.0157, 0.0632, 0.1076], ["O", "2i", 0.1167, 0.0985, 0.3354], ["O", "2i", 0.1696, 0.2968, 0.0007], ["O", "2i", 0.2149, 0.816, 0.7406], ["O", "2i", 0.2811, 0.9734, 1.0001], ["O", "2i", 0.329, 0.1149, 0.8083], ["O", "2i", 0.3297, 0.6568, 0.9221], ["O", "2i", 0.3431, 0.1112, 0.1151], ["O", "2i", 0.4133, 0.5788, 0.6666], ["O", "2i", 0.4448, 0.8959, 0.6081], ["O", "2i", 0.4464, 0.2393, 0.2523], ["S", "2i", 0.2011, 0.1181, 0.0537], ["S", "2i", 0.4097, 0.7604, 0.6856]], "relaxed_in": "r²SCAN+rVV10", "starting_structure": "a measured one from the Crystallography Open Database"}, "values": {"r²SCAN_gap_without_the_coupling_eV": 2.47, "r²SCAN_gap_with_the_coupling_eV": 2.18, "valence_top_at": "near k = (0.33, −0.08, 0.17)", "conduction_bottom_at": "Γ", "valence_spin_splitting_meV": 0, "valence_spin_splitting_coefficient_α_eV_Å": 0, "conduction_spin_splitting_meV": 0, "conduction_spin_splitting_coefficient_α_eV_Å": 0}, "ground_state": {"method": "r²SCAN+rVV10", "program": "dft", "energy_above_hull_meV_per_atom": 155, "magnetic_order": "none"}, "notes_on_the_results": {"notes": ["Without the coupling, neither edge is a threefold level that lies clear of the other bands, so no split-off energy is given.", "The remaining notes are on the crystal's structure and ground state.", "The ground state's band edges weren't searched for again with spin–orbit coupling, so its gap with that may be too wide."]}, "run_times": {"this_property": ["r²SCAN single point, 2 runs (76 atoms): 13 s (18 k-points) and 26 s (50 k-points) on 16 vCPUs (AMD EPYC).", "r²SCAN single point with band energies, 2 runs (76 atoms, 18 k-points): 20 s (bands at 25 k-points) and 25 s (bands at 59 k-points) on 16 vCPUs (AMD EPYC).", "r²SCAN+SOC single point with band energies (76 atoms, 18 k-points, with a search for the band edges over many further k-points): 55 s on 16 vCPUs (AMD EPYC).", "Together these used 37 vCPU-minutes."]}}